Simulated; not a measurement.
{"material": "amorphous SiO₂/largely crystalline HfO₂ with an oxide layer of 50% Al and 50% Tc", "family": "dipole layers between amorphous silica and largely crystalline hafnia", "design": {"dopant": "Tc", "codopant": "Al", "share": 50}, "added_cations_1e14_per_cm2": {"Al": 3.63, "Tc": 3.63}, "method": "Learned potentials made this structure. NEP89 quenched the two films, and PET-MAD relaxed them, and then, with every mass set to 25 u, melted the middle of the stack at 5000 K, held it at 3200 K for 4.5 ps, cooled it to 1400 K in 9 ps and then to 100 K, and relaxed it. r²SCAN at 500 eV (PAW, Γ point, dipole correction) then relaxed it for up to 12 steps, towards 0.12 eV/Å. Atoms tagged 0 stayed where the potentials put them, and those tagged 2 moved as one body. The undoped stacks' and crystalline oxides' values were calculated beforehand in the DFT code, with the same PAW files. A threshold shift is the vacuum step of a blank, which is the same stack with a layer of HfO₂, less this stack's. In trials with Tc alone, no chain of bonds joined the silica to the hafnia in 8 of 11 cells. The shift of such a cell is that of two separate faces with the oxide between them, and not of a bonded gate stack.", "check_against_measurements": "This method missed its check: for six elements, differences between mean shifts were 0.32 V off, where 0.25 was allowed and predicting no change gives 0.44. That supports a large change's direction, and not its size. The other quantities are unchecked. Measured with Al alone, in other stacks: +40 mV for each 10¹⁴/cm² (Suarez-Segovia et al., IEEE Electron Device Letters), and +0.12 V for 0.56 nm of its oxide (Zheng et al., IEEE Transactions on Electron Devices, 2022). No measured shift was compared for Tc.", "limits": "There is no silicon channel, gate metal or fixed charge, and the layer was put at the interface by hand. The potentials have no explicit long-range electrostatics. PET-MAD's energies favour large dipoles more than r²SCAN's do, so it probably exaggerates differences between layers. The slab's free faces can set its gap. The melt's height is fixed by an assumed volume for each oxide, which the added thickness mostly repeats.", "note": "This is one small glass. Its step scatters from glass to glass by 0.6 to 1.2 V, depending on the layer, so only the mean of many is a prediction. A state's shares are as the DFT code divides it among the atoms, and another division would give other shares.", "zero_of_the_shifts": "The blank only adds HfO₂ to HfO₂, which should shift nothing, yet its vacuum step lies 0.26 ± 0.05 V from that of the stack with no layer, for an unknown cause. So the zero of these shifts is unsure by about that much, and those from the blank were mostly more negative than the measured ones.", "r2SCAN": {"vacuum_step_hafnia_less_silica_eV": -2.359, "slab_gap_eV": 1.567, "highest_filled_state_shares": {"O": 0.93, "Si": 0.0, "Hf": 0.05, "Al": 0.01, "Tc": 0.0}, "lowest_empty_state_shares": {"O": 0.47, "Si": 0.0, "Hf": 0.01, "Al": 0.01, "Tc": 0.5}, "threshold_shift_V": 1.214, "largest_force_left_eV_per_angstrom": 0.18, "dopants": {"Al": {"effective_coordination_number": 4.36, "oxygen_bond_angstrom": 1.81, "share_of_its_oxygens_on_Si": 0.12, "share_of_its_oxygens_on_Hf": 0.71}, "Tc": {"effective_coordination_number": 3.95, "oxygen_bond_angstrom": 1.729, "share_of_its_oxygens_on_Si": 0.0, "share_of_its_oxygens_on_Hf": 0.29}}, "Si_O_Si_bridges": 46, "oxygens_on_one_Si": 4, "O_O_bonds": 0}, "structure_from_the_learned_potentials": {"cell_angstrom": [10.5, 10.5, 31.0], "elements": "O O O O O O O O O Si O O Si Si O Si Si Si O O O O O O O Si O O O O O Si O O O O O O O O O O Si Si Si O Si O O O Si O O O Si Si O O Si Si Si O Si O Si Si O O Si O Si Si O Hf O O Hf Hf Hf O O Hf Hf O O O O Hf O O O O Hf Hf Hf Hf Hf O O O O Hf Hf O O O Hf O Hf O O O Hf Hf O O Hf O O Hf O Hf O O O Hf Hf O O O O O O Hf O O O O O O O O O O Al Al O Al O O Tc O Tc O O O Tc O O Al O O O O O O Tc O O O O O", "tags": "0110111011010100010100100010011100100001110011011111110100010000010011112111221212211112112211111122211222221222112122222212122111112212221211111111111111111111111111111111", "positions_angstrom": [[2.528, 2.356, 8.042], [3.302, 5.031, 10.957], [9.586, 0.334, 10.781], [9.384, 2.866, 5.77], [6.205, 2.237, 13.534], [10.303, 3.95, 12.088], [10.013, 9.321, 12.857], [5.701, 1.542, 8.428], [2.284, 3.097, 12.522], [2.471, 8.575, 9.764], [9.777, 0.232, 6.039], [0.949, 6.048, 10.996], [1.121, 2.605, 8.816], [9.636, 0.366, 12.41], [4.651, 5.591, 5.5], [5.046, 5.304, 8.654], [5.757, 1.38, 6.815], [10.097, 9.571, 9.944], [10.267, 6.33, 7.855], [8.189, 0.848, 12.845], [6.161, 8.542, 8.157], [0.676, 4.146, 8.66], [5.188, 7.756, 13.208], [8.3, 8.687, 6.488], [2.06, 7.514, 8.64], [2.782, 2.344, 6.424], [2.582, 6.215, 13.168], [6.246, 7.569, 5.714], [6.214, 5.723, 7.622], [9.472, 8.223, 10.618], [1.237, 9.598, 9.934], [10.05, 5.425, 11.47], [2.756, 3.814, 5.736], [6.211, 10.37, 6.34], [6.621, 1.804, 10.895], [10.495, 1.789, 7.975], [9.468, 9.701, 8.494], [2.093, 6.323, 6.331], [4.251, 1.66, 6.202], [3.898, 9.2, 9.314], [1.125, 2.272, 10.379], [2.82, 7.776, 11.125], [6.706, 8.83, 6.66], [8.045, 3.649, 6.356], [2.42, 6.278, 11.576], [4.206, 2.527, 10.806], [3.29, 5.213, 6.318], [7.654, 8.36, 12.702], [0.246, 1.473, 12.758], [4.813, 6.669, 9.484], [3.609, 3.67, 11.799], [5.684, 4.021, 9.44], [6.029, 8.538, 10.756], [3.286, 1.527, 17.792], [1.117, 7.121, 7.369], [6.68, 1.198, 12.434], [1.428, 1.684, 5.775], [7.371, 4.934, 5.528], [9.78, 4.975, 8.621], [0.838, 2.7, 11.926], [6.162, 5.963, 6.017], [6.855, 2.518, 6.379], [9.676, 9.382, 6.923], [8.59, 4.231, 7.796], [10.389, 1.69, 6.343], [5.229, 8.241, 9.416], [3.717, 4.89, 7.848], [0.492, 8.458, 6.678], [6.129, 8.749, 12.349], [9.184, 5.248, 10.104], [5.556, 2.436, 9.834], [9.15, 8.074, 12.217], [3.526, 9.002, 25.5], [3.435, 4.164, 19.992], [0.076, 0.123, 21.917], [3.691, 4.264, 17.958], [1.776, 2.602, 25.07], [1.777, 7.85, 25.068], [0.006, 3.729, 19.55], [7.028, 6.561, 25.436], [6.917, 2.657, 21.333], [3.526, 5.186, 23.97], [5.277, 7.85, 25.068], [10.285, 7.835, 20.752], [1.226, 0.293, 19.744], [9.429, 7.397, 17.17], [5.362, 5.229, 19.826], [0.03, 10.437, 23.969], [0.031, 5.454, 21.916], [3.763, 6.427, 15.911], [0.024, 3.752, 25.494], [5.275, 9.317, 23.68], [5.171, 1.566, 21.354], [7.084, 3.918, 19.726], [5.472, 6.525, 21.363], [5.083, 5.372, 17.127], [4.33, 6.232, 14.061], [7.335, 7.743, 21.156], [0.027, 6.563, 25.436], [3.528, 1.312, 25.442], [1.777, 4.066, 23.678], [6.864, 9.426, 20.217], [8.736, 1.451, 21.268], [8.779, 9.321, 23.676], [1.779, 1.339, 23.488], [8.78, 6.592, 23.482], [8.776, 2.6, 25.063], [0.028, 9.004, 25.494], [1.761, 1.516, 21.381], [7.024, 3.75, 25.489], [5.273, 1.338, 23.482], [7.028, 1.311, 25.433], [8.867, 6.432, 21.319], [1.626, 6.665, 21.291], [5.276, 6.589, 23.485], [8.846, 10.238, 20.088], [5.275, 2.6, 25.063], [8.776, 4.069, 23.675], [8.782, 1.341, 23.48], [0.026, 5.186, 23.968], [1.779, 6.588, 23.485], [7.027, 10.434, 23.967], [5.021, 8.274, 20.617], [3.527, 3.753, 25.496], [4.86, 7.26, 17.935], [7.026, 5.186, 23.968], [3.527, 10.435, 23.974], [3.538, 2.797, 21.631], [3.438, 0.165, 21.746], [10.489, 2.626, 21.298], [3.527, 5.678, 21.666], [7.003, 0.176, 21.852], [1.78, 9.314, 23.676], [8.778, 7.853, 25.064], [5.879, 0.862, 17.483], [3.526, 6.561, 25.44], [0.027, 1.311, 25.44], [5.274, 4.067, 23.674], [5.224, 0.099, 19.978], [7.027, 9.002, 25.493], [7.19, 7.828, 15.634], [0.653, 8.485, 15.317], [8.83, 5.136, 19.741], [7.101, 5.3, 21.8], [1.471, 1.434, 18.301], [5.41, 3.42, 14.402], [5.822, 10.319, 12.592], [0.045, 9.588, 20.455], [3.437, 9.406, 18.567], [1.622, 5.227, 19.839], [4.895, 2.196, 17.573], [1.099, 0.097, 17.18], [0.708, 10.165, 15.485], [8.635, 2.603, 19.56], [3.442, 9.022, 15.902], [1.877, 0.316, 14.458], [7.761, 7.507, 17.177], [9.687, 0.325, 15.123], [4.498, 4.228, 13.087], [3.699, 9.438, 20.379], [4.678, 2.68, 15.866], [5.71, 4.988, 15.157], [7.273, 8.79, 18.287], [7.122, 5.954, 17.689], [0.315, 2.731, 17.949], [2.311, 8.399, 20.779], [3.389, 8.149, 17.34], [4.989, 2.638, 19.529], [9.428, 6.493, 12.533], [2.013, 2.666, 19.69], [6.264, 3.592, 17.742], [1.916, 7.398, 17.613]]}, "structure_after_r2SCAN": {"cell_angstrom": [10.5, 10.5, 31.0], "elements": "O O O O O O O O O Si O O Si Si O Si Si Si O O O O O O O Si O O O O O Si O O O O O O O O O O Si Si Si O Si O O O Si O O O Si Si O O Si Si Si O Si O Si Si O O Si O Si Si O Hf O O Hf Hf Hf O O Hf Hf O O O O Hf O O O O Hf Hf Hf Hf Hf O O O O Hf Hf O O O Hf O Hf O O O Hf Hf O O Hf O O Hf O Hf O O O Hf Hf O O O O O O Hf O O O O O O O O O O Al Al O Al O O Tc O Tc O O O Tc O O Al O O O O O O Tc O O O O O", "tags": "0110111011010100010100100010011100100001110011011111110100010000010011112111221212211112112211111122211222221222112122222212122111112212221211111111111111111111111111111111", "positions_angstrom": [[2.528, 2.356, 8.042], [3.473, 5.08, 11.07], [9.604, 0.283, 10.802], [9.384, 2.866, 5.77], [6.337, 2.28, 13.461], [10.278, 3.848, 12.102], [10.063, 9.274, 12.898], [5.701, 1.542, 8.428], [2.308, 3.154, 12.506], [2.479, 8.566, 9.769], [9.777, 0.232, 6.039], [1.062, 5.884, 11.096], [1.121, 2.605, 8.816], [9.731, 0.314, 12.423], [4.651, 5.591, 5.5], [5.046, 5.304, 8.654], [5.757, 1.38, 6.815], [10.139, 9.558, 9.926], [10.267, 6.33, 7.855], [8.313, 0.863, 12.89], [6.161, 8.542, 8.157], [0.676, 4.146, 8.66], [5.299, 7.744, 13.245], [8.3, 8.687, 6.488], [2.06, 7.514, 8.64], [2.782, 2.344, 6.424], [2.702, 6.27, 13.262], [6.246, 7.569, 5.714], [6.214, 5.723, 7.622], [9.606, 8.178, 10.618], [1.271, 9.627, 9.903], [10.109, 5.347, 11.498], [2.756, 3.814, 5.736], [6.211, 10.37, 6.34], [6.71, 1.777, 10.861], [10.495, 1.789, 7.975], [9.468, 9.701, 8.494], [2.093, 6.323, 6.331], [4.251, 1.66, 6.202], [3.908, 9.188, 9.334], [1.156, 2.254, 10.373], [2.782, 7.778, 11.151], [6.706, 8.83, 6.66], [8.045, 3.649, 6.356], [2.504, 6.275, 11.663], [4.304, 2.54, 10.886], [3.29, 5.213, 6.318], [7.728, 8.296, 12.635], [0.409, 1.366, 12.737], [4.814, 6.669, 9.484], [3.692, 3.68, 11.871], [5.695, 4.018, 9.433], [6.032, 8.528, 10.761], [3.83, 1.589, 18.002], [1.117, 7.121, 7.369], [6.809, 1.193, 12.409], [1.428, 1.684, 5.775], [7.371, 4.934, 5.528], [9.78, 4.975, 8.621], [0.889, 2.662, 11.922], [6.162, 5.963, 6.017], [6.855, 2.518, 6.379], [9.676, 9.382, 6.923], [8.59, 4.231, 7.796], [10.389, 1.69, 6.343], [5.237, 8.236, 9.416], [3.717, 4.89, 7.848], [0.492, 8.458, 6.678], [6.21, 8.736, 12.34], [9.239, 5.241, 10.128], [5.606, 2.433, 9.84], [9.242, 8.027, 12.205], [3.965, 8.979, 25.654], [3.915, 4.184, 20.149], [0.537, 0.09, 22.062], [4.261, 4.228, 18.071], [2.216, 2.578, 25.223], [2.217, 7.827, 25.221], [0.429, 3.728, 19.711], [7.468, 6.538, 25.59], [7.394, 2.603, 21.554], [3.965, 5.163, 24.123], [5.716, 7.826, 25.222], [10.703, 7.795, 20.938], [1.675, 0.324, 19.878], [9.92, 7.832, 17.562], [5.836, 5.277, 19.988], [0.47, 10.413, 24.123], [0.477, 5.416, 22.049], [4.162, 6.551, 16.038], [0.464, 3.728, 25.647], [5.715, 9.293, 23.834], [5.619, 1.562, 21.515], [7.495, 3.876, 19.944], [5.923, 6.542, 21.507], [5.572, 5.476, 17.167], [4.461, 6.237, 14.125], [7.752, 7.652, 21.079], [0.467, 6.539, 25.59], [3.968, 1.288, 25.596], [2.217, 4.042, 23.832], [7.269, 9.432, 20.335], [9.198, 1.393, 21.41], [9.219, 9.297, 23.83], [2.218, 1.316, 23.642], [9.22, 6.568, 23.636], [9.216, 2.576, 25.216], [0.467, 8.98, 25.648], [2.203, 1.528, 21.534], [7.464, 3.727, 25.643], [5.713, 1.314, 23.636], [7.468, 1.287, 25.587], [9.297, 6.393, 21.447], [2.051, 6.653, 21.436], [5.716, 6.565, 23.638], [9.304, 10.171, 20.248], [5.715, 2.577, 25.217], [9.216, 4.045, 23.828], [9.222, 1.317, 23.634], [0.466, 5.162, 24.121], [2.219, 6.564, 23.638], [7.467, 10.411, 24.121], [5.415, 8.329, 20.9], [3.966, 3.73, 25.649], [5.125, 7.189, 18.192], [7.465, 5.162, 24.121], [3.966, 10.412, 24.127], [3.986, 2.811, 21.789], [3.86, 0.16, 21.912], [10.934, 2.604, 21.46], [3.965, 5.679, 21.806], [7.443, 0.116, 22.001], [2.219, 9.291, 23.83], [9.218, 7.829, 25.218], [6.495, 1.142, 17.821], [3.966, 6.537, 25.593], [0.467, 1.288, 25.593], [5.714, 4.044, 23.827], [5.637, 0.125, 20.129], [7.467, 8.978, 25.647], [8.159, 8.602, 15.602], [1.405, 8.846, 15.104], [9.234, 5.132, 19.861], [7.539, 5.277, 21.975], [1.971, 1.476, 18.458], [5.623, 3.443, 14.406], [5.959, 10.313, 12.603], [0.571, 9.536, 20.605], [3.853, 9.395, 18.748], [2.093, 5.25, 19.968], [5.374, 2.368, 17.714], [1.698, 0.216, 17.238], [1.329, 10.486, 15.493], [9.076, 2.585, 19.744], [4.09, 9.153, 16.078], [2.44, 0.871, 14.582], [8.302, 7.962, 17.14], [10.252, 0.532, 15.215], [4.539, 4.201, 13.214], [4.088, 9.443, 20.545], [5.192, 2.662, 15.978], [5.935, 5.002, 15.16], [7.485, 9.003, 18.303], [7.532, 6.388, 17.217], [0.765, 2.742, 18.126], [2.625, 8.456, 20.914], [3.802, 8.214, 17.444], [5.541, 2.732, 19.753], [9.518, 6.452, 12.546], [2.476, 2.698, 19.855], [6.781, 3.786, 17.891], [2.252, 7.59, 17.526]]}, "run_times": ["melt and quench of 2 cells with the learned potential PET-MAD, 64 runs (172 atoms): 3,551 to 6,414 s each on 4 vCPUs (AMD EPYC, Intel Xeon).", "r²SCAN relaxation, 128 runs (172 atoms): 168 to 1,793 s each on 16 vCPUs (AMD EPYC, Intel Xeon).", "HSE06 single point, 2 runs (172 atoms): 1,101 to 1,253 s each on 16 vCPUs (AMD EPYC, Intel Xeon)."]}